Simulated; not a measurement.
{"formula": "LaAlO3", "space_group": "I4/mcm", "property": "vacancy", "of": {"defect": "Al vacancy", "charge": 0}, "method": {"name": "r²SCAN supercell, relaxed in a fixed cell", "program": "dft", "known_error": "In 25 pure metals the vacancy's energy was 0.3 eV from the measured one on average and up to 1.1 eV off, and five vacancies other than O's in compounds with a gap were 0.2 to 1.1 eV too low; no alloy or metallic compound was checked, and of magnetic compounds only two oxides, whose O vacancies were 0.3 and 0.9 eV too high."}, "notes": ["It is in a supercell of 80 atoms that repeats every 10.7 Å.", "In the compound the chemical potential of Al is at most its element's, and wherever it is lower, the vacancy costs less by as much.", "Only the neutral defect was calculated, though in a crystal with a gap a charged one may cost less.", "The remaining notes are on the crystal's structure and ground state.", "A measured crystal that otherwise matches it is reported with a distortion to a lower symmetry, which the calculated one lacks.", "The gap in r²SCAN is typically 20 to 30% too narrow, by our tests."], "caution": "Some of these results are doubtful; see the notes after them.", "structure": {"cell": {"a": 5.353, "c": 7.608}, "sites": [["La", "4b", 0, 0.5, 0.25], ["Al", "4c", 0, 0, 0], ["O", "4a", 0, 0, 0.25], ["O", "8h", 0.225, 0.725, 0]], "relaxed_in": "r²SCAN", "starting_structure": "a calculated one from the Materials Project"}, "values": {"formation_energy_with_its_atom_put_in_its_element_eV": 12.99, "the_same_with_no_atom_moved_eV": 14.32, "element_as": "fcc Al (space group Fm-3m)", "change_of_net_moment_muB": 1.0}, "ground_state": {"method": "r²SCAN", "program": "dft", "energy_above_hull_meV_per_atom": 0, "magnetic_order": "none"}, "notes_on_the_results": {"notes": ["Relaxing moves the nearest atoms: 6 O by between 0.46 Å inwards and 0.23 Å outwards. That counts only the distance from the site, and the whole move is up to 0.91 Å. The distances that shorten by 0.4 Å or more, to under 3.6 Å, are 1 O–O from 2.69 to 1.34 Å, 1 O–O from 4.16 to 3.21 Å, 3 O–O from 3.82 to 3.37 Å and 1 O–O from 4.16 to 3.50 Å.", "The crystal's gap in r²SCAN is 4.06 eV, and the vacancy leaves 1.0 empty states in it, about 0.8 eV above the valence band.", "Many real oxides, nitrides and halides trap a hole on one or two anions beside a cation's vacancy, and a functional without exact exchange tends to spread it. So such a vacancy's empty levels may lie much deeper in the gap, and nothing here shows that it is a shallow acceptor.", "A learned potential (PET-OMat) gave DFT its first guess. It also pushed the atoms around this vacancy to look for other minima, and the lowest that it reached in that way led DFT to the same energy as another starting structure. Five further starting structures for DFT had a new bond between two of the vacancy's anions, or one anion moved into the empty site. One of the second kind gave the lowest form. Also relaxed: the same site from a starting structure with bonded anions, 0.03 eV higher (its largest move is O's 0.70 Å and its shortest new contact is O–O at 1.34 Å); the same site from its first guess, 0.08 eV higher (its largest move is La's 0.15 Å)."]}, "run_times": {"this_property": ["The learned potential PET-OMat, relaxations of a supercell with a vacancy (79 atoms, 1 defect position): 1.9 min on 16 vCPUs (AMD EPYC).", "r²SCAN relaxation in a fixed cell, 15 runs (2×2×2 k-mesh): from 16 s (79 atoms, 5 steps) to 2.2 min (79 atoms, spin-polarised, 17 steps) on 16 vCPUs (AMD EPYC), summing to 15 min.", "r²SCAN single point, 19 runs: from 12 s (79 atoms, 16 k-points) to 54 s (79 atoms, 16 k-points, spin-polarised) on 16 vCPUs (AMD EPYC), summing to 9.3 min.", "r²SCAN single point, 3 runs: from 5 s (10 atoms, 4×4×4 k-mesh) to 19 s (79 atoms, 2×2×2 k-mesh) on 4 vCPUs (AMD EPYC), summing to 29 s.", "Together these used 6.9 vCPU-hours.", "Its runs, timed or not, include those on the perfect crystal, but not any shared ones behind its element's energy."]}}